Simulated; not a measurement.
{"formula": "Y7Rh6Sn23", "space_group": "P-3m1", "property": "Mössbauer parameters", "of": {"nucleus": "119Sn"}, "method": {"name": "r²SCAN", "program": "dft", "known_error": "In our tests its isomer shifts missed 27 measured ones by 0.12 mm/s on average, and its splittings were typically a quarter off, and too large for tin(II)."}, "notes": ["The parameters are for atoms at rest. Velocities are for the γ ray of 23.87 keV. The splitting has the sign of eQVzz, for the excited level's tabulated quadrupole moment Q of −132 mb (Stone, IAEA, INDC(NDS)-0833, 2021). A site's number counts its element's sites in the structure's order.", "The isomer shift is against CaSnO₃ or SnO₂, from the density at the nucleus by a straight line that is fitted to the measured shifts of 27 sites. How well it ranks similar crystals hasn't been tested.", "Spin–orbit coupling is left out, which can move the gradients at and beside Sn. In our tests it moved some heavy elements' by next to nothing, and Bi's in Bi₂Se₃ by over half.", "Where the asymmetry is near 1, the signs and Vzz's axis say little."], "structure": {"cell": {"a": 9.831, "c": 9.991}, "sites": [["Y", "1a", 0, 0, 0], ["Y", "6i", 0.4785, 0.5215, 0.3082], ["Rh", "6i", 0.1684, 0.8316, 0.8016], ["Sn", "1b", 0, 0, 0.5], ["Sn", "2d", "1/3", "2/3", 0.1164], ["Sn", "2d", "1/3", "2/3", 0.8236], ["Sn", "6g", 0.3517, 0, 0], ["Sn", "6i", 0.1178, 0.8822, 0.2824], ["Sn", "6i", 0.2221, 0.7779, 0.5451]], "relaxed_in": "r²SCAN", "starting_structure": "a guess, made by putting other elements into another crystal's structure, and relaxing or resizing it with learned potentials"}, "values": {"sites": {"Sn1": {"isomer_shift_mm_per_s": 2.2, "quadrupole_splitting_mm_per_s": 0.15, "Vzz_1e21_V_per_m2": -1.76, "asymmetry": 0, "Vzz_axis": "along c"}, "Sn2": {"isomer_shift_mm_per_s": 2.19, "quadrupole_splitting_mm_per_s": 1.13, "Vzz_1e21_V_per_m2": -13.6, "asymmetry": 0, "Vzz_axis": "along c (towards a neighbouring Sn)"}, "Sn3": {"isomer_shift_mm_per_s": 1.97, "quadrupole_splitting_mm_per_s": -0.77, "Vzz_1e21_V_per_m2": 9.28, "asymmetry": 0, "Vzz_axis": "along c (towards a neighbouring Sn)"}, "Sn4": {"isomer_shift_mm_per_s": 2.1, "quadrupole_splitting_mm_per_s": -2.23, "Vzz_1e21_V_per_m2": 24.0, "asymmetry": 0.89, "Vzz_axis": "at 82° to its shortest bond (to Rh)"}, "Sn5": {"isomer_shift_mm_per_s": 2.07, "quadrupole_splitting_mm_per_s": 1.4, "Vzz_1e21_V_per_m2": -15.6, "asymmetry": 0.72, "Vzz_axis": "at right angles to c"}, "Sn6": {"isomer_shift_mm_per_s": 2.16, "quadrupole_splitting_mm_per_s": -2.11, "Vzz_1e21_V_per_m2": 25.2, "asymmetry": 0.24, "Vzz_axis": "at 82° to its shortest bond (to Rh)"}}, "mean_isomer_shift_mm_per_s": 2.11}, "ground_state": {"method": "r²SCAN", "program": "dft", "energy_above_hull_meV_per_atom": 0, "magnetic_order": "none"}, "notes_on_the_results": {"notes": ["By Löwdin's projections, Sn4's valence shell holds 1.44 s and 2.55 p electrons, of which the p orbital along the axis of Vzz holds 0.70 electrons, and the two across it 0.93 each on average; Sn5's valence shell holds 1.43 s and 2.63 p electrons, of which the p orbital along the axis of Vzz holds 0.96 electrons, and the two across it 0.83 each on average; Sn6's valence shell holds 1.45 s and 2.66 p electrons, of which the p orbital along the axis of Vzz holds 0.69 electrons, and the two across it 0.99 each on average. These counts move charge from anions to cations, so they compare only between sites with like neighbours, and to about 0.03 electron. In our tests such counts followed large changes of a gradient, but not always those of about 10%. In a few test crystals an s electron was worth about +3.6 mm/s of shift, and a p electron −0.4."]}, "run_times": {"this_property": ["r²SCAN single point with electric field gradients, 2 runs (36 atoms): 40 s (5×5×5 k-mesh) and 79 s (144 k-points) on 16 vCPUs (Intel Xeon).", "r²SCAN single point (36 atoms, 5×5×5 k-mesh): 65 s on 16 vCPUs (Intel Xeon).", "Together these used 49 vCPU-minutes."]}}